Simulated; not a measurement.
{"material": "Hf0.5Zr0.5O2 with Sc on 12.5% of the cation sites and compensating vacancies on 3.12% of the O sites, as a (001) film at -2% biaxial strain", "series": ["Hf0.5Zr0.5O2 with 2n Sc on cation sites and n anion vacancies, in a cell of 32 formula units, as a (001) film at -2% strain: the number n changes", "Hf0.5Zr0.5O2 with 4 X on cation sites and 2 anion vacancies, in a cell of 32 formula units, as a (001) film at -2% strain: the element X changes", "Hf0.5Zr0.5O2 with 4 Sc on cation sites and 2 anion vacancies, in a cell of 32 formula units, as a (001) film: the strain changes", "Fluorite oxides with 4 Sc on cation sites and 2 anion vacancies, in a cell of 32 formula units, as a (001) film at -2% strain: the host changes"], "method": "Plane-wave PAW DFT in our DFT code, with static nuclei, in a neutral periodic cell of 32 formula units, Hf14Zr14Sc4O62. Structures were searched with the learned potential PET-MAD, which also proposed the steps, and relaxed on r²SCAN+rVV10's forces at the k-point (¼, ¼, ¼). Values in r²SCAN, PBEsol and LDA are each relaxed again in that functional, on its own lattice, and HSE06's are single points on the r²SCAN+rVV10 structures. Energies, gaps and charges are taken on four k-points that include Γ, after a search for lower electronic states, which also tries spin in the main method, and in the others if the gap is narrow. A gap is between the last filled and the first empty level there, a defect's included. The smooth cutoff is centred at 570 eV, or 510 eV in HSE06. The film is a bulk cell with no surfaces, whose plane is held at this strain from the same composition's stress-free polar phase (positive is tensile). It can stretch and shear out of that plane. The polar phase's long axis is a, its polar and spacer layers alternate along b, and its polar axis is c. Space groups are those of the pure oxides. The starting state was tested for a plateau by relaxing its atoms further, towards 0.001 eV/Å, and then its cell if they moved, and any fall of over 0.5 meV per formula unit was kept. The reversed states and any minimum on a route weren't tested so. The cations are in one fixed quasi-random arrangement. Coordinations are Hoppe's effective ones, with their weighted bond lengths. The dopants' and vacancies' sites aren't searched again in the reversed state, so it can differ in energy. Uniform reversal is a climbing elastic band on which the rows of anions along c are held in step, as is the ions' net shift along a and b. The atoms are otherwise free. A barrier is its top over the starting state. That top wasn't tested for a second unstable direction, so a lower way may lie beside it. The polarisation is half the charge that a reversal moves along c, by Berry phases. Those phases, and the images' and the reversed state's energies, are at (¼, ¼, ¼). The steepest slope is the field along c at which the band's own path would run downhill throughout. Nothing is relaxed in a field, so it only estimates the intrinsic coercive field. Real films switch by nuclei and moving walls, at lower fields. The free path holds no atoms, and its barrier depends on the cell's size. It was searched with PET-MAD, on which its way between the saddles rests. The other methods have only the saddle that is highest in the main one.", "known_errors": ["The checks against measurements give mean differences, for r²SCAN+rVV10 unless another method is named. Our marks were set beforehand. A value's is in brackets, and changes between compositions or stresses have to be within 50% of their size, with 80% going the right way.", "The polarisation by the tetragonal route, against spontaneous ones inferred from Y-doped HfO2 films: 12% off on 3 values (mark 20%). This met our marks.", "That polarisation, against √3 times the remanent one of (111) HfO2 films with Ce, Y or Zr: 2.1 times as large on 5 values (mark 20%); the changes are 46% off; 2 of 2 go the right way. This missed our marks. A remanent value counts only the part of a film that is polar and switches.", "The steepest slope of a uniform reversal's energy against its polarisation, on the route where it's least, against the coercive fields along c of (111) HfO2 films with Ce, Y or Zr: 7.7 times as large on 5 values (mark 50%). This missed our marks. Films switch by nuclei and moving walls.", "Barriers have no measured values. Other dopants weren't checked, nor the effects of vacancies or strain.", "VASP's r²SCAN+rVV10 differs by 4% on 22 barriers (of 74 meV per formula unit on average).", "In undoped crystals, on 24 barriers (of 106 meV per formula unit on average), the differences from the RPA are 5% for r²SCAN+rVV10, 7% for r²SCAN, 5% for PBEsol, 9% for LDA and 12% for HSE06.", "The free path is searched twice, the second time harder, and the lower sound one is kept. ", "Our DFT code warns that the Berry phases' mesh is coarse, but 2×2×4 k-points changed 15 polarisations by 0.3% at most.", "Another quasi-random arrangement of the dopants changed 48 uniform barriers by 11% on average, and 37 meV per formula unit at most."], "doubts": ["Some of these results are doubtful; see the notes after them."], "starting_state": {"r²SCAN+rVV10": {"a_b_c_A": [5.111, 4.943, 5.143], "angles_deg": [89.7, 89.7, 90.0], "volume_per_cation_site_A3": 32.49, "by_element": {"Sc": {"coordination": 6.3, "bond_A": 2.121, "bader_charge_e": 2.12}, "Hf": {"coordination": 6.7, "bond_A": 2.111, "bader_charge_e": 2.72}, "Zr": {"coordination": 6.6, "bond_A": 2.13, "bader_charge_e": 2.68}, "O": {"coordination": 3.5, "bond_A": 2.121, "bader_charge_e": -1.36}}, "mean_anion_shifts_from_fluorite_A": {"tetragonal_along_a": 0.273, "polar_along_c": 0.207, "antipolar_along_c": 0.201}, "mean_stress_in_the_plane_GPa": -9.4}, "gap_eV": {"r²SCAN+rVV10": 4.14, "HSE06": 5.3}}, "uniform_reversal": {"by the tetragonal structure": {"motion": "The threefold oxygens go back through their fluorite sites, and the same layers end polar.", "barrier_meV_per_formula_unit": {"r²SCAN+rVV10": 23.8, "HSE06": 21.1}, "polarisation_uC_per_cm2": {"r²SCAN+rVV10": 44.0, "r²SCAN": 44.0, "PBEsol": 44.4, "LDA": 41.0}, "steepest_slope_as_a_field_there_and_back_MV_per_cm": {"r²SCAN+rVV10": [7.0, 5.1], "r²SCAN": [7.2, 5.9], "PBEsol": [6.7, 4.9], "LDA": [9.7, 7.8]}, "reversed_state's_energy_meV_per_formula_unit": {"r²SCAN+rVV10": 11.2, "r²SCAN": 10.1, "PBEsol": 10.5, "LDA": 14.6}, "r²SCAN+rVV10": {"tetragonal_minimum": "yes", "note": "A structure on the way lies below both polar states, so they're only metastable against it.", "anions'_mean_travel_against_the_cations_A": 0.45, "effective_charge_of_an_anion_over_that_travel_e": -2.04, "images": {"charge_switched_uC_per_cm2": [0.0, 5.3, 11.0, 17.9, 23.8, 31.1, 38.9, 48.9, 58.4, 67.2, 74.9, 81.8, 88.0], "energy_meV_per_formula_unit": [0.0, 2.9, 8.7, 12.1, 9.6, 2.5, -2.2, 5.7, 18.7, 23.7, 20.5, 14.3, 11.2], "largest_force_left_eV_per_A": 0.07}}, "top": {"r²SCAN+rVV10": {"a_b_c_A": [5.111, 4.943, 5.132], "angles_deg": [90.5, 90.2, 90.0], "volume_per_cation_site_A3": 32.42, "by_element": {"Sc": {"coordination": 6.2, "bond_A": 2.117, "bader_charge_e": 2.11}, "Hf": {"coordination": 6.6, "bond_A": 2.116, "bader_charge_e": 2.73}, "Zr": {"coordination": 6.6, "bond_A": 2.127, "bader_charge_e": 2.68}, "O": {"coordination": 3.4, "bond_A": 2.122, "bader_charge_e": -1.36}}, "mean_anion_shifts_from_fluorite_A": {"tetragonal_along_a": 0.247, "polar_along_c": -0.13, "antipolar_along_c": -0.115}, "mean_stress_in_the_plane_GPa": -9.5}, "gap_eV": {"r²SCAN+rVV10": 4.29, "HSE06": 5.43}}}, "with the layers changing roles": {"motion": "The spacer layers turn polar as the polar ones turn into spacers. Halfway is the Pbcn structure, or the tetragonal one where the antipolar shift vanishes.", "barrier_meV_per_formula_unit": {"r²SCAN+rVV10": 45.3, "r²SCAN": 43.7, "PBEsol": 41.6, "HSE06": 41.7}, "polarisation_uC_per_cm2": {"r²SCAN+rVV10": 41.9, "r²SCAN": 41.7, "PBEsol": 41.6}, "steepest_slope_as_a_field_there_and_back_MV_per_cm": {"r²SCAN+rVV10": [10.2, 3.9], "r²SCAN": [8.7, 3.2], "PBEsol": [9.4, 3.7]}, "reversed_state's_energy_meV_per_formula_unit": {"r²SCAN+rVV10": 40.3, "r²SCAN": 37.7, "PBEsol": 39.5}, "antipolar_shift_near_halfway_A": {"r²SCAN+rVV10": 0.01, "r²SCAN": 0.01, "PBEsol": 0.01}, "r²SCAN+rVV10": {"anions'_mean_travel_against_the_cations_A": 0.428, "effective_charge_of_an_anion_over_that_travel_e": -2.05, "images": {"charge_switched_uC_per_cm2": [0.0, 10.9, 21.0, 29.5, 35.7, 38.3, 38.4, 40.9, 46.1, 53.9, 63.0, 71.9, 83.8], "energy_meV_per_formula_unit": [0.0, 8.4, 12.8, 7.5, 3.4, 3.0, 2.9, 3.4, 8.4, 23.1, 39.4, 45.3, 40.3], "largest_force_left_eV_per_A": 0.03}}, "top": {"r²SCAN+rVV10": {"a_b_c_A": [5.111, 4.943, 5.146], "angles_deg": [90.8, 90.1, 90.0], "volume_per_cation_site_A3": 32.5, "by_element": {"Sc": {"coordination": 6.0, "bond_A": 2.101, "bader_charge_e": 2.11}, "Hf": {"coordination": 6.4, "bond_A": 2.102, "bader_charge_e": 2.72}, "Zr": {"coordination": 6.6, "bond_A": 2.126, "bader_charge_e": 2.69}, "O": {"coordination": 3.4, "bond_A": 2.115, "bader_charge_e": -1.36}}, "mean_anion_shifts_from_fluorite_A": {"tetragonal_along_a": 0.268, "polar_along_c": -0.153, "antipolar_along_c": 0.15}, "mean_stress_in_the_plane_GPa": -10.6}, "gap_eV": {"r²SCAN+rVV10": 4.16, "HSE06": 5.3}}}, "across the cation planes": {"motion": "The threefold oxygens go on through a plane of cations, by the Pbcm structure. That moves charge the opposite way to the other two routes.", "barrier_meV_per_formula_unit": {"r²SCAN+rVV10": 162.5, "r²SCAN": 172.6, "PBEsol": 157.2, "HSE06": 185.7}, "polarisation_uC_per_cm2": {"r²SCAN+rVV10": 75.4, "r²SCAN": 74.9, "PBEsol": 75.4}, "reversed_state's_energy_meV_per_formula_unit": {"r²SCAN+rVV10": 19.0, "r²SCAN": 17.0, "PBEsol": 17.9}, "no_field": "In r²SCAN+rVV10, r²SCAN and PBEsol the band takes another way, or is too irregular for one.", "r²SCAN+rVV10": {"anions'_mean_travel_against_the_cations_A": 0.802, "effective_charge_of_an_anion_over_that_travel_e": -1.97, "images": {"charge_switched_uC_per_cm2": [0.0, 5.5, 9.2, 10.6, 14.0, 21.8, 29.5, 37.4, 46.1, 55.1, 63.6, 69.0, 75.6, 84.7, 91.9, 100.9, 110.0, 119.1, 127.6, 135.4, 141.8, 151.8, 149.0, 149.1, 150.9], "energy_meV_per_formula_unit": [0.0, 2.1, 10.0, 27.2, 38.1, 54.9, 80.6, 110.0, 136.4, 154.0, 160.4, 161.2, 123.1, 162.2, 160.4, 153.3, 137.6, 112.0, 81.0, 55.1, 41.1, 36.3, 39.7, 26.8, 19.0], "largest_force_left_eV_per_A": 0.07}}, "top": {"r²SCAN+rVV10": {"a_b_c_A": [5.111, 4.943, 5.147], "volume_per_cation_site_A3": 32.51, "by_element": {"Sc": {"coordination": 5.8, "bond_A": 2.109, "bader_charge_e": 2.09}, "Hf": {"coordination": 6.5, "bond_A": 2.119, "bader_charge_e": 2.71}, "Zr": {"coordination": 6.4, "bond_A": 2.136, "bader_charge_e": 2.66}, "O": {"coordination": 3.3, "bond_A": 2.121, "bader_charge_e": -1.35}}, "mean_anion_shifts_from_fluorite_A": {"tetragonal_along_a": 0.426, "polar_along_c": 0.653, "antipolar_along_c": 0.648}, "mean_stress_in_the_plane_GPa": -2.3}, "gap_eV": {"r²SCAN+rVV10": 3.56, "HSE06": 4.7}}}}, "easiest_uniform_route": {"r²SCAN+rVV10": "by the tetragonal structure", "HSE06": "by the tetragonal structure"}, "lowest_free_path_found": {"search": "PET-MAD relaxed 14 paths, towards 3 reversed states. The one that was kept, by its r²SCAN+rVV10 top, began as the route by the tetragonal structure, taken as a moving front. It has 2 high summits in PET-MAD, of which r²SCAN+rVV10 refined 1.", "barrier_meV_per_formula_unit": {"r²SCAN+rVV10": 20.8, "r²SCAN": 22.1, "LDA": 16.1}, "r²SCAN+rVV10": {"barrier_eV_per_cell": 0.67, "barrier_over_the_lowest_uniform_one": 0.87, "rows_of_oxygen_at_the_top": {"under a fifth of the way": 0, "on their way": 6, "over four fifths of the way": 2}}, "top": {"r²SCAN+rVV10": {"a_b_c_A": [5.111, 4.943, 5.134], "angles_deg": [90.6, 90.1, 90.0], "volume_per_cation_site_A3": 32.42, "by_element": {"Sc": {"coordination": 6.2, "bond_A": 2.116, "bader_charge_e": 2.11}, "Hf": {"coordination": 6.7, "bond_A": 2.118, "bader_charge_e": 2.73}, "Zr": {"coordination": 6.6, "bond_A": 2.128, "bader_charge_e": 2.68}, "O": {"coordination": 3.4, "bond_A": 2.123, "bader_charge_e": -1.36}}, "mean_anion_shifts_from_fluorite_A": {"tetragonal_along_a": 0.247, "polar_along_c": -0.131, "antipolar_along_c": -0.115}, "mean_stress_in_the_plane_GPa": -9.3}, "gap_eV": {"r²SCAN+rVV10": 4.25, "HSE06": 5.38}}}, "changes": {"from": "Hf0.5Zr0.5O2 with Sc on 12.5% of the cation sites and compensating vacancies on 3.12% of the O sites, as a (001) film at 0% biaxial strain", "the barrier to uniform reversal by the tetragonal structure, in meV per formula unit": {"r²SCAN+rVV10": -2.6, "r²SCAN": 0.0, "LDA": -2.0, "HSE06": -5.2, "methods_agree_on_the_sign": "too close to tell"}, "the barrier to uniform reversal with the layers changing roles, in meV per formula unit": {"r²SCAN+rVV10": 6.5, "r²SCAN": 5.6, "PBEsol": 4.6, "HSE06": 4.4, "methods_agree_on_the_sign": "yes among these, but there is no value in LDA"}, "the barrier to uniform reversal across the cation planes, in meV per formula unit": {"r²SCAN+rVV10": -19.1, "PBEsol": -21.2, "HSE06": -19.2, "methods_agree_on_the_sign": "yes among these, but there is no value in r²SCAN and LDA", "note": "The other case's record lists a doubt on this."}, "the barrier on the lowest free path found, in meV per formula unit": {"r²SCAN+rVV10": -2.2, "r²SCAN": -2.7, "PBEsol": -3.2, "LDA": -0.7, "HSE06": -4.8, "methods_agree_on_the_sign": "too close to tell"}, "the polarisation that reverses by the tetragonal structure, in μC/cm²": {"r²SCAN+rVV10": 1.9, "r²SCAN": 3.0, "PBEsol": 1.7, "LDA": -0.5, "methods_agree_on_the_sign": "no"}, "the polarisation that reverses across the cation planes, in μC/cm²": {"r²SCAN+rVV10": 2.7, "r²SCAN": 1.7, "PBEsol": 2.9, "methods_agree_on_the_sign": "yes among these, but there is no value in LDA"}}, "r²SCAN+rVV10_structure_at_the_top_by_the_tetragonal_structure": {"cell_A": [[10.223, 0.0, 0.0], [0.0, 9.886, 0.0], [-0.031, -0.098, 10.264]], "fractional_positions": {"Sc": "0.9832 0.0072 0.0278; 0.2595 0.5158 0.2872; 0.4932 0.5065 0.5171; 0.5130 0.7398 0.7513", "Hf": "0.9890 0.0114 0.5215; 0.0018 0.2496 0.7708; 0.9920 0.5063 0.5219; 0.0164 0.7473 0.2750; 0.2405 0.2522 0.5202; 0.2427 0.7383 0.5288; 0.5128 0.2488 0.2808; 0.5002 0.2563 0.7634; 0.5136 0.5139 0.0067; 0.5124 0.7382 0.2720; 0.7511 0.0037 0.7719; 0.7367 0.2500 0.0228; 0.7383 0.2467 0.5286; 0.7419 0.7598 0.0179", "Zr": "0.0177 0.2493 0.2676; 0.9895 0.5081 0.0309; 0.0116 0.7459 0.7807; 0.2595 0.0055 0.2689; 0.2390 0.9989 0.7521; 0.2346 0.2249 0.0013; 0.2637 0.5080 0.7758; 0.2397 0.7368 0.0319; 0.5023 0.0134 0.0295; 0.4916 0.0035 0.5216; 0.7637 0.0092 0.2768; 0.7607 0.5094 0.2747; 0.7604 0.5113 0.7716; 0.7441 0.7484 0.5222", "O": "0.1383 0.1095 0.1388; 0.1117 0.1136 0.3895; 0.1333 0.1201 0.6356; 0.0989 0.1083 0.8870; 0.1127 0.3593 0.1130; 0.1655 0.3618 0.3741; 0.0837 0.3578 0.6164; 0.1635 0.3461 0.8549; 0.1378 0.6118 0.1551; 0.1138 0.6191 0.4042; 0.1394 0.6132 0.6511; 0.1144 0.6067 0.9007; 0.0872 0.8553 0.1204; 0.1735 0.8586 0.3744; 0.0936 0.8673 0.6284; 0.1800 0.8455 0.8668; 0.3860 0.1613 0.1406; 0.3610 0.1399 0.3960; 0.3839 0.1296 0.6474; 0.3538 0.0824 0.8955; 0.4120 0.3979 0.3611; 0.3454 0.3782 0.6376; 0.3963 0.3723 0.9055; 0.3905 0.6094 0.1430; 0.3654 0.6511 0.3960; 0.3861 0.6258 0.6431; 0.3717 0.6431 0.8936; 0.3411 0.8961 0.1042; 0.4238 0.9032 0.3556; 0.3512 0.8787 0.6325; 0.6381 0.1176 0.1494; 0.6137 0.1146 0.4028; 0.6334 0.1215 0.6535; 0.5965 0.1418 0.9023; 0.5755 0.3641 0.1265; 0.6702 0.3551 0.3716; 0.5915 0.3644 0.6273; 0.6508 0.3828 0.8830; 0.6466 0.6192 0.1379; 0.6139 0.6115 0.3914; 0.6414 0.6201 0.6423; 0.6199 0.6335 0.8883; 0.5848 0.8565 0.1235; 0.6673 0.8553 0.3679; 0.5979 0.8673 0.6227; 0.6247 0.8881 0.8833; 0.8863 0.1492 0.1433; 0.8641 0.1438 0.3976; 0.8841 0.1396 0.6428; 0.8462 0.1405 0.8891; 0.8367 0.3996 0.1175; 0.9210 0.4017 0.3614; 0.8383 0.3976 0.6182; 0.9107 0.3934 0.8729; 0.8907 0.6472 0.1466; 0.8650 0.6408 0.3961; 0.8941 0.6416 0.6468; 0.8646 0.6368 0.8993; 0.8326 0.9029 0.1215; 0.9188 0.8972 0.3700; 0.8408 0.8986 0.6211; 0.8962 0.8861 0.8745"}}, "notes_on_the_results": {"doubts": ["The cell that is listed as the polar phase is strongly distorted, and lies 26% of the way to the tetragonal phase. The other energies count from it.", "In LDA, the reversed state of the route with the layers changing roles relaxed to a structure nearer to the tetragonal phase. It ended 0.16 Å rms from the pure tetragonal phase, with 0 atoms over 0.7 Å from its sites, and 11% of the way to the polar phase.", "In LDA, the reversed state of the route across the cation planes relaxed to a structure nearer to the tetragonal phase. It ended 0.23 Å rms from the pure tetragonal phase, with 0 atoms over 0.7 Å from its sites, and 14% of the way to the polar phase."]}, "run_times": ["tighter r²SCAN+rVV10 relaxations of the phases in our DFT code, 6 runs (94 atoms): 66 to 97 s each on 8 vCPUs (AMD EPYC 9755, Intel Xeon).", "one route's r²SCAN+rVV10 relaxations and elastic bands in our DFT code, with starts and steps from PET-MAD, 3 runs (94 atoms): 938 to 4,713 s each on 8 vCPUs (AMD EPYC 9755).", "a search for paths with PET-MAD, and its r²SCAN+rVV10 saddles in our DFT code, 2 runs (94 atoms): 907 to 2,060 s each on 16 vCPUs (AMD EPYC 9755).", "r²SCAN+rVV10 single points in our DFT code, with a search for lower electronic states and Bader charges (94 atoms): 2,215 s on 8 vCPUs (AMD EPYC 9755).", "the phases, bands and saddle relaxed again in r²SCAN, in our DFT code, with steps from PET-MAD (94 atoms): 6,482 s on 8 vCPUs (AMD EPYC 9755).", "tighter r²SCAN relaxations of the phases in our DFT code (94 atoms): 354 s on 8 vCPUs (AMD EPYC 9755).", "r²SCAN single points in our DFT code, with a search for lower electronic states (94 atoms): 990 s on 8 vCPUs (AMD EPYC 9755).", "the phases, bands and saddle relaxed again in PBEsol, in our DFT code, with steps from PET-MAD (94 atoms): 3,903 s on 8 vCPUs (AMD EPYC 9755).", "tighter PBEsol relaxations of the phases in our DFT code (94 atoms): 215 s on 8 vCPUs (AMD EPYC 9755).", "PBEsol single points in our DFT code, with a search for lower electronic states (94 atoms): 180 s on 8 vCPUs (AMD EPYC 9755).", "the phases, bands and saddle relaxed again in LDA, in our DFT code, with steps from PET-MAD (94 atoms): 1,104 s on 8 vCPUs (AMD EPYC 9755).", "tighter LDA relaxations of the phases in our DFT code (94 atoms): 171 s on 8 vCPUs (AMD EPYC 9755).", "LDA single points in our DFT code, with a search for lower electronic states (94 atoms): 151 s on 8 vCPUs (AMD EPYC 9755).", "HSE06 single points in our DFT code, with a search for lower electronic states, 2 runs (94 atoms): 14 to 72 s each on one H100.", "r²SCAN+rVV10 single points in our DFT code, with a search for lower electronic states and Berry phases (94 atoms): 3,471 s on 8 vCPUs (AMD EPYC 9755).", "r²SCAN single points in our DFT code, with a search for lower electronic states and Berry phases (94 atoms): 3,431 s on 8 vCPUs (AMD EPYC 9755).", "PBEsol single points in our DFT code, with a search for lower electronic states and Berry phases (94 atoms): 764 s on 8 vCPUs (AMD EPYC 9755).", "LDA single points in our DFT code, with a search for lower electronic states and Berry phases (94 atoms): 160 s on 8 vCPUs (AMD EPYC 9755)."]}